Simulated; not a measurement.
{"formula": "CoSn(PO4)2", "space_group": "P2_1/m", "property": "effective masses", "method": {"name": "r²SCAN+U without spin–orbit coupling or phonons, as the bare bands' conductivity masses, averaged over each edge's carriers at 300 K", "program": "The DFT code and BoltzTraP2 26.3.1"}, "notes": ["A carrier's mass is the harmonic mean over directions.", "The distance to the next band is the least at one k-point, among the states within 0.1 eV of the edge.", "The moments are held in their order, which a real crystal may have lost at 300 K. Another order, even of nearly the same energy, can halve or double a heavy mass.", "Values are capped at 50 mₑ. A heavier mass is only rough, and the interpolation's noise can make it far too light.", "These masses can depend strongly on the U, and with the same U two codes differed by a quarter in one of our tests. Real carriers in such a crystal may hop as small polarons, which are left out.", "The remaining notes are on the crystal's structure and ground state.", "In our tests on oxides, the gap in r²SCAN with a U missed measured ones by 0.5 eV on average, and was about as often too wide as too narrow.", "r²SCAN+U can choose the wrong magnetic order, or give one to a crystal that really has none."], "caution": "Some of these results are doubtful; see the notes after them.", "structure": {"cell": {"a": 4.89, "b": 5.892, "c": 9.903, "beta": 90.52}, "sites": [["Co", "2e", 0.0776, 0.25, 0.2202], ["Sn", "2e", 0.4354, 0.25, 0.7217], ["P", "2e", 0.6127, 0.25, 0.4095], ["P", "2e", 0.872, 0.25, 0.9094], ["O", "2e", 0.1776, 0.25, 0.8771], ["O", "2e", 0.3097, 0.25, 0.3879], ["O", "2e", 0.6851, 0.25, 0.561], ["O", "2e", 0.8334, 0.25, 0.0587], ["O", "4f", 0.28, 0.5494, 0.1655], ["O", "4f", 0.241, 0.5436, 0.6595]], "relaxed_in": "r²SCAN+U (U = 2.3 eV on Co)", "starting_structure": "a calculated one from the Materials Project"}, "values": {"electron_mass_mₑ": 0.63, "electron_masses_by_direction_mₑ": {"along b": 0.43, "at 2° from the normal to the ab plane": 0.79, "at 2° from a": 0.86}, "electron_density_of_states_mass_mₑ": 0.64, "effective_density_of_conduction_states_at_300_K_per_cm3": 1.3e+19, "distance_to_the_next_conduction_band_of_its_spin_eV": 0.7, "hole_mass_mₑ": 10, "hole_masses_by_direction_mₑ": {"at 8° from the normal to the bc plane": 4.3, "at 8° from c": 18, "along b": "over 50"}, "hole_density_of_states_mass_mₑ": 6.7, "effective_density_of_valence_states_at_300_K_per_cm3": 4.4e+20, "distance_to_the_next_valence_band_of_its_spin_eV": 0.08}, "ground_state": {"method": "r²SCAN+U", "program": "dft", "energy_above_hull_meV_per_atom": 34, "magnetic_order": "antiferromagnetic"}, "notes_on_the_results": {"notes": ["Holes: 4.31 mₑ at 8° from the normal to the bc plane, 18.5 at 8° from c and 170 along b, with a harmonic mean of 10.3. Their density-of-states mass, with all bands and valleys, is 6.72 mₑ. At the edge's own wavevector, the next band of its spin lies 0.14 eV lower. Among the states within 0.1 eV of the edge, that vertical distance falls to about 0.08 eV.", "The magnetic cell is twice as large as the crystal's primitive cell. That folds the bands, so the next band can be the same one, brought from another wavevector."], "on_the_method": {"known_error": "We have no test on magnets or on bands as narrow as its holes', whose masses depend strongly on the functional and the U, and whose real carriers often hop as small polarons."}}, "run_times": {"this_property": ["r²SCAN+U single point with band energies, 8 runs (48 atoms, 64 k-points, spin-polarised): from 83 s (bands at 53 k-points) to 5.8 min (bands at 277 k-points) on 16 vCPUs, summing to 23 min.", "BoltzTraP2, band interpolation and Boltzmann transport (48 atoms, 8 bands, 605 irreducible k-points): 22 s on 4 vCPUs (Intel Xeon).", "Together these used 6.3 vCPU-hours."]}}